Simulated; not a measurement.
{"formula": "ErCu3Fe4O12", "space_group": "Im-3", "property": "altermagnetism and spin splitting", "method": {"name": "r²SCAN+U (U = 3 eV on Cu and 2.5 eV on Fe)", "program": "our DFT code", "known_error": "Its classing of a given order agreed with a second analysis for all 137 antiferromagnets in our tests, so it is as sure as the calculated order and structure."}, "notes": ["In the calculated order, spins are opposed in all of the Fe–Fe pairs at 3.68 Å and in none at 5.20 Å. The real crystal's pattern can be another.", "The class leaves out the moments of the 4f electrons that are held in the core, and so holds only while those have no order of their own.", "The remaining notes are on the crystal's structure and ground state.", "The measured crystal that matches it was made under high pressure, and may be only metastable at normal pressure.", "Er is calculated as trivalent, with its 4f electrons held in the core, so their moment and levels are left out. Its PAW file is pslibrary's, regenerated with an added f projector that was set by agreement with VASP.", "In our tests on oxides, the gap in r²SCAN with a U missed measured ones by 0.5 eV on average, and was about as often too wide as too narrow.", "r²SCAN+U can choose the wrong magnetic order, or give one to a crystal that really has none."], "values": {"is_altermagnet_without_4f_moments": false, "largest_spin_moment_within_a_sphere_without_4f_moments_μB": 3.89}, "structure": {"cell": {"a": 7.355}, "sites": [["Er", "2a", 0, 0, 0], ["Cu", "6b", 0, 0.5, 0.5], ["Fe", "8c", 0.25, 0.25, 0.25], ["O", "24g", 0, 0.1647, 0.3067]], "relaxed_in": "r²SCAN+U (U = 3 eV on Cu and 2.5 eV on Fe)", "starting_structure": "a measured one from the Crystallography Open Database"}, "ground_state": {"method": "r²SCAN+U", "program": "our DFT code", "energy_above_hull_meV_per_atom": 56, "magnetic_order_without_4f_moments": "antiferromagnetic"}, "notes_on_the_results": {"notes": ["It isn't an altermagnet, since a translation takes one spin's atoms to the other's, which makes the two spins' bands the same at every k-point. None of the orders that were searched is one.", "The remaining notes are on the crystal's structure and ground state.", "Against the structure on which the magnetic orders were first compared, the lowest one's relaxation shifts atoms by up to 0.10 Å."]}}